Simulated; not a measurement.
{"formula": "BiCu3S3", "space_group": "P2_12_12_1", "property": "doping limits", "method": {"name": "r²SCAN supercells of the charged native defects, at one k-point, corrected for their size, and set against HSE06's band edges", "program": "VASP 6.6.1, with our DFT code for the band edges and the permittivity, and pydefect 0.10.1 for the correction", "known_error": "Where two crystals' limits differed by 0.75 eV or more, the one with the lower value had reached the higher measured carrier density in 26 of 26 p-type pairs, mostly against three oxides, and 36 of 47 n-type ones, and in wide gaps the limits can be too hopeful by 0.7 eV or more."}, "notes": ["The limits are from vacancies of Bi, Cu and S; interstitial Bi, Cu and S; the antisites S on Cu, S on Bi, Cu on S, Bi on Cu, Cu on Bi and Bi on S. Net charges are in brackets, with any spin. With its electrons paired, each is taken at its usual charges, or, if it has none, at growing charges of both signs, up to one that is too great for it, and beyond 4 only as far as its ions' full charges lead. Unpaired electrons are tried where one of those states has a level for them. A listed state needn't be the defect's stable one anywhere in the gap, and at a high charge may include carriers that the host traps beside it. The supercell has 56 atoms, and its images lie 10.2 Å apart. There, at one mean-value k-point, away from Γ, VASP relaxed 76 defect structures with PBEsol, and then, with r²SCAN, each defect's best at each charge that it held. A relaxation stops, often at its first step in the second functional, once it is predicted to gain under 4 meV more in the first or 8 meV in the second, and that gain is counted. One that runs out of steps may have up to 50 meV left. The size correction (after Kumagai and Oba) uses a static permittivity of 12.9 to 15.9 by axis.", "A limit is the Fermi level at which the first of these native defects costs nothing, and says nothing of whether a dopant dissolves or is shallow.", "The remaining notes are on the crystal's structure and ground state.", "r²SCAN puts Cu's and Ag's filled d levels too high, so such a compound's gap is typically 0.6 to 1.1 eV too narrow, and can close.", "With spin–orbit coupling a gap in r²SCAN is usually too narrow, so it needn't be nearer the real one than the gap without."], "caution": "The crystal's structure or ground state is in some doubt; see the notes after the results.", "structure": {"cell": {"a": 6.659, "b": 7.73, "c": 10.46}, "sites": [["Bi", "4a", 0.1232, 0.1961, 0.263], ["Cu", "4a", 0.0256, 0.5599, 0.5417], ["Cu", "4a", 0.0645, 0.1734, 0.5962], ["Cu", "4a", 0.1282, 0.3637, 0.9145], ["S", "4a", 0.0932, 0.8088, 0.4271], ["S", "4a", 0.1019, 0.8271, 0.0585], ["S", "4a", 0.118, 0.5514, 0.7491]], "relaxed_in": "r²SCAN", "starting_structure": "a measured one from the Crystallography Open Database"}, "values": {"host_band_gap_eV": 1.71, "p_type_limit_above_valence_band_eV": 0.06, "n_type_limit_below_conduction_band_eV": 0.79, "growth_for_these_limits": "the only one that competing phases leave"}, "ground_state": {"method": "r²SCAN", "program": "our DFT code", "energy_above_hull_meV_per_atom": 12, "magnetic_order": "none"}, "notes_on_the_results": {"notes": ["Aligned by the mean electrostatic potential, HSE06's valence-band top lies 0.70 eV below r²SCAN's, and its conduction-band bottom level with r²SCAN's, whose gap is 1.00 eV with the supercell's settings. These values leave out spin–orbit coupling, which narrows the ground state's gap by 0.38 eV. The chemical potentials are bounded by the crystal's competing phases, calculated in our DFT code with r²SCAN at 0 K. Any lower form of its own formula is ignored. These energies put the crystal 12 meV per atom above its competing phases of other formulas, which is within the functional's error, so it is taken as level with them, which narrows the chemical potentials' range or fixes them.", "p-type limit: 0.06 eV, counted from the valence-band top into the gap. With the Fermi level there, Bi on Cu (2+) costs nothing. By HSE06's edges that is too near the edge to tell whether p-type doping is hindered. This is with chemical potentials, counted from the elements at 0 K, of −0.11 eV for Bi, 0.00 eV for Cu and −0.67 eV for S, in equilibrium with elemental Cu, solid Cu₃S₂ (structure by analogy) and solid BiCuS₂ from the Materials Project. The limit depends on how stable solid Cu₃S₂ really is, for which only a predicted structure was used.", "In that growth, with the Fermi level at the valence-band top, the formation energies, in the order in which the donors would pin it, are −0.13 eV for Bi on Cu (2+), −0.06 eV for interstitial Cu (+), 0.26 eV for interstitial Bi (3+), 0.48 eV for the S vacancy (2+), 1.07 eV for interstitial Bi (2+, spin 1/2), 0.92 eV for Cu on S (+), 1.09 eV for the S vacancy (+, spin 1/2), 1.46 eV for Bi on Cu (+, spin 1/2), 1.95 eV for S on Bi (+) and 2.87 eV for S on Cu (+). Bi on Cu (2+) has 6 S at 2.74 to 3.11 Å and 2 Cu at 2.92 to 3.14 Å, where Cu had 3 S at 2.26 to 2.29 Å and 3 Cu at 2.60 to 2.73 Å (of which 1 Cu is now 3.70 Å away), and lies 1.2 Å off the site, and 2 Cu atoms have moved 0.8 to 1.0 Å away from the defect's site.", "n-type limit: 0.79 eV, counted from the conduction-band bottom into the gap. With the Fermi level there, the Cu vacancy (−) costs nothing. This is in the same growth.", "In that growth, with the Fermi level at the conduction-band bottom, the formation energies, in the order in which the acceptors would pin it, are −0.79 eV for the Cu vacancy (−), −0.89 eV for Cu on Bi (2−), −0.33 eV for Cu on Bi (−, spin 1/2), −0.73 eV for the Bi vacancy (3−), 0.67 eV for the S vacancy (2−), 1.08 eV for Cu on S (3−), 0.87 eV for interstitial S (2−), 1.17 eV for Cu on S (2−, spin 1/2), 0.76 eV for Bi on S (−), 1.24 eV for interstitial S (−, spin 1/2) and 1.26 eV for Cu on S (−). For a lower form of interstitial S (2−) and a lower form of Cu on S (3−) there is only a rough estimate from PBEsol, by which each would pin the Fermi level later. Around the Cu vacancy (−), its 3 nearest S (at first 2.26 to 2.29 Å away) move about 0.1 Å inwards, and its 3 nearest Cu (at first 2.60 to 2.73 Å away) move by up to 0.7 Å inwards.", "Interstitial Bi (5+), interstitial Bi (4+), S on Cu (3+), S on Cu (2+), Cu on S (3+), Cu on S (2+), Bi on Cu (4+) and Bi on Cu (3+) are left out, since each doesn't hold that charge here, and takes electrons from the valence band or from distant atoms. Whether a defect holds a charge was tested only in PBEsol or r²SCAN, so a state that is left out might be held with the Fermi level between r²SCAN's band edge and HSE06's. The p-type limit lies beyond r²SCAN's own band edge, so such a state could pin the Fermi level sooner. A hole or an electron in a wide orbital that is made of a band's own states is taken to move with that band's edge from r²SCAN to HSE06. The formation energies above include that change, which is 1.40 eV for S on Cu (+) and 0.70 eV for Bi on Cu (+, spin 1/2).", "The remaining notes are on the crystal's structure and ground state.", "The ground state's band edges weren't searched for again with spin–orbit coupling, so its gap with that may be too wide."]}, "run_times": {"this_property": ["Our DFT code, r²SCAN single point (28 atoms, 24 k-points): 42 s on 4 vCPUs (AMD EPYC).", "Our DFT code, HSE06 single point with band energies (28 atoms, 36 k-points, bands at 4 k-points): 11 min on 32 vCPUs (Intel Xeon).", "Our DFT code, r²SCAN single point with band energies (28 atoms, 54 k-points, bands at 4 k-points): 18 s on 16 vCPUs (Intel Xeon).", "Our DFT code, r²SCAN DFPT Γ-point phonons, permittivity and Born charges with their ground state (28 atoms, 54 k-points, further k-points of its own for the field's response): 6.0 min on 16 vCPUs (AMD EPYC).", "pydefect, finite-size charge corrections, 97 runs: 2 to 4 s each on 4 vCPUs, summing to 4.0 min.", "Its runs, timed or not, include those on the perfect crystal, and any on an element, but not those behind its hull of competing phases."]}}